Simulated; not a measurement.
{"formula": "Hf2Ni2AlSb", "space_group": "I-42d", "property": "band gap under pressure", "method": {"name": "r²SCAN, from cells of slightly less and more volume with the shape and atoms relaxed, at 0 K", "program": "dft", "known_error": "In our tests of r²SCAN on nine mostly stiff crystals without moments, the gap's dE/d ln V was on average 1.0 eV from the measured one and its dE/dP 7 meV per GPa, though a soft crystal's error per GPa can be many times that."}, "notes": ["The slopes leave out spin–orbit coupling, which can change them.", "The remaining notes are on the crystal's structure and ground state.", "In an intermetallic compound, boride, carbide or silicide of a transition metal, the gap in r²SCAN can be too wide as well as too narrow."], "structure": {"cell": {"a": 5.984, "c": 11.969}, "sites": [["Hf", "8c", 0, 0, 0.2436], ["Ni", "8d", 0.2467, 0.25, 0.125], ["Al", "4a", 0, 0, 0], ["Sb", "4b", 0, 0, 0.5]], "relaxed_in": "r²SCAN", "starting_structure": "a calculated one from the Open Quantum Materials Database"}, "values": {"gap_slope_with_pressure_meV_per_GPa": 7.3, "gap_slope_with_log_volume_eV": -1.02, "least_direct_gap_slope_with_log_volume_eV": -1.21, "hydrostatic_bulk_modulus_GPa": 139}, "ground_state": {"method": "r²SCAN", "program": "dft", "energy_above_hull_meV_per_atom": 0, "band_gap_eV": 0.64, "band_gap_with_spin_orbit_eV": 0.59, "magnetic_order": "none"}, "notes_on_the_results": {"notes": ["With 2% less and more volume (steps of 0.02 in ln V), and the shape and atoms relaxed, the pressure changes by +2.91 and −2.67 GPa, which is a bulk modulus of 139 GPa. Each 1% of volume changes a by 0.33% and c by 0.34%.", "The r²SCAN gap changes by +21 meV when squeezed and by −20 meV when stretched, so dE/d ln V is −1.02 eV and dE/dP is 7.3 meV per GPa.", "The least direct gap changes by +24 meV when squeezed and by −24 meV when stretched, so its dE/d ln V is −1.21 eV and its dE/dP is 8.7 meV per GPa."]}, "run_times": {"this_property": ["r²SCAN relaxation in a fixed cell, 5 runs (12 atoms, 200 k-points): from 13 s (1 step) to 21 s (4 steps) on 16 vCPUs (AMD EPYC), summing to 84 s.", "r²SCAN single point with band energies, 3 runs (12 atoms, bands at 38 k-points): from 32 s (5×5×5 k-mesh) to 33 s (147 k-points) on 4 vCPUs (AMD EPYC), summing to 98 s.", "Together these used 29 vCPU-minutes."]}}